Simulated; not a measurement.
{"formula": "Ag3MnCr2Se6", "space_group": "C2/m", "property": "orbital make-up of the electronic states", "method": {"name": "r²SCAN, with Löwdin's projections of the states", "program": "our DFT code", "known_error": "In our tests on 61 crystals, our DFT code and VASP agreed within 0.05 eV on a centre and 1 point on a share nine times in ten, but another choice of orbitals often changes a share by 10 to 60% of itself, and typically moves a centre by 0.1 eV, or by 0.3 for an early metal's d and 0.7 for a metal's p."}, "notes": ["Our DFT code projects the states on free atoms' orbitals, made orthogonal by Löwdin's method, and our own script averages over energy, so counts and shares are approximate.", "A shell's centre is the mean energy of the middle 80% of its filled states, over all its element's atoms, and its marks are the means around their 10% and 90% points. Its count includes its share of the bonds, so a formally empty shell has one too.", "Energies are from the Fermi level, and states are counted down to −12 eV, or −17 for Cr 3d and Se 4p. A shell may have gaps between its marks, so its centre is a mean and needn't be a level. Weight in a distant band can pull a mark far out, and the centre too.", "Densities of states are of both spins, and are converged to about 5%, except beside narrow peaks and in dips. Those at the Fermi level are averaged over about 0.1 eV, so beside a steep edge they take in its tail.", "The rest of the states lies in shells that aren't named, such as most elements' outer s, or in no orbital, as between the atoms. Most metals' empty p shells aren't projected on, so their neighbours' counts and shares take in part of that weight.", "These states are calculated without spin–orbit coupling, which would split Se 4p.", "The remaining notes are on the crystal's structure and ground state.", "Without a U, r²SCAN can turn an insulating sulfide or selenide with moments into a metal, as r²SCAN did GaV₄S₈ in our tests, though most such metals had no gap in HSE06 either.", "r²SCAN can give a metal moments that are too large, or that the real one lacks, and can choose the wrong order."], "structure": {"cell": {"a": 6.491, "b": 11.236, "c": 6.931, "beta": 108.56}, "sites": [["Ag", "2a", 0, 0, 0], ["Ag", "4g", 0, 0.3309, 0], ["Mn", "2d", 0, 0.5, 0.5], ["Cr", "4h", 0, 0.1663, 0.5], ["Se", "4i", 0.2328, 0, 0.7199], ["Se", "8j", 0.242, 0.3305, 0.7142]], "relaxed_in": "r²SCAN", "starting_structure": "a calculated one from the Alexandria database"}, "values": {"filled_shells": {"Ag 4d": {"electrons_per_atom": 9.8, "centre_eV": -3.66, "lower_mark_eV": -4.7, "upper_mark_eV": -2.1}, "Mn 3d": {"electrons_per_atom": 5.3, "centre_eV": -3.31, "lower_mark_eV": -4.6, "upper_mark_eV": -1.6}, "Cr 3d": {"electrons_per_atom": 4.7, "centre_eV": -2.2, "lower_mark_eV": -4.8, "upper_mark_eV": -1.0}, "Se 4p": {"electrons_per_atom": 4.8, "centre_eV": -3.13, "lower_mark_eV": -5.3, "upper_mark_eV": -0.8}}, "states_at_the_fermi_level_per_eV_per_atom": 0.26, "mean_states_per_eV_per_atom_in_ranges_from_the_fermi_level": {"−1.5 to 0 eV": 0.68, "−0.3 to 0 eV": 0.29, "0 to 0.3 eV": 0.19, "0 to 1.5 eV": 0.16}, "shares_at_the_fermi_level_percent": {"Se 4p": 59, "Mn 3d": 13, "Cr 3d": 12, "Ag 4d": 7, "the rest": 9}, "states_at_the_fermi_level_per_eV_per_atom_of_its_element": {"Ag 4d": 0.07, "Mn 3d": 0.4, "Cr 3d": 0.19, "Se 4p": 0.31}}, "ground_state": {"method": "r²SCAN", "program": "our DFT code", "energy_above_hull_meV_per_atom": 45, "magnetic_order": "ferromagnetic"}, "notes_on_the_results": {"notes": ["Within 1.5 eV of the Fermi level the density of states, per eV and atom and averaged over about 0.1 eV, is highest (1.26) at −1.45 eV. Within 1.5 eV of the Fermi level it is lowest (0.027) at +0.65 eV."]}, "run_times": {"this_property": ["Our DFT code, r²SCAN single point with density of states (12 atoms, 294 k-points, 1,440-point k-mesh for the density of states, spin-polarised): 2.5 min on 16 vCPUs (AMD EPYC)."]}}